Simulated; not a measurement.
{"formula": "Y3HfAl8", "space_group": "R3m", "property": "plasma frequency and Fermi velocity", "method": {"name": "r²SCAN", "program": "The DFT code and BoltzTraP2 26.3.1", "known_error": "In our tests on 28 metals, its plasma frequencies missed the measured ones by 13% in the median and were mostly too high, most of all in the magnets Fe and FeSn, at 1.7 and 2.6 times the measured."}, "notes": ["BoltzTraP2 interpolated the bands from 663 irreducible k-points. The sums over the Fermi surface are at 300 K, without spin–orbit coupling. The plasma frequency is Drude's, unscreened. All electrons are taken to have one mean free path λ, which isn't calculated. Correlations that make electrons heavier are left out."], "values": {"plasma_frequency_eV": 3.01, "rms_fermi_velocity_1e5_m_per_s": 4.25, "resistivity_times_mean_free_path_1e-16_ohm_m2": 24.4, "lowest_plasma_frequency_eV": 2.49, "highest_plasma_frequency_eV": 3.24, "resistivity_times_mean_free_path_along_best_axis_1e-16_ohm_m2": 21.3, "resistivity_times_mean_free_path_along_worst_axis_1e-16_ohm_m2": 34.2}, "structure": {"cell": {"a": 5.473, "c": 26.859}, "sites": [["Y", "3a", 0, 0, 0], ["Y", "3a", 0, 0, 0.1257], ["Y", "3a", 0, 0, 0.5016], ["Hf", "3a", 0, 0, 0.6258], ["Al", "3a", 0, 0, 0.3129], ["Al", "3a", 0, 0, 0.8134], ["Al", "9b", 0.1664, 0.8336, 0.8984], ["Al", "9b", 0.1677, 0.8323, 0.3946]], "relaxed_in": "r²SCAN", "starting_structure": "a calculated one from the Alexandria database"}, "ground_state": {"method": "r²SCAN", "program": "dft", "energy_above_hull_meV_per_atom": 26, "magnetic_order": "none"}, "notes_on_the_results": {"notes": ["The plasma frequency is 3.24 eV in the ab plane and 2.49 along c, with a root mean square of 3.01. On their own k-mesh, these sums have 0.37 states per eV and atom at the Fermi level.", "The resistivity times λ is 21.3 × 10⁻¹⁶ Ω m² in the ab plane and 34.2 along c, with a harmonic mean of 24.4."]}, "run_times": {"this_property": ["r²SCAN single point with band energies (12 atoms, 196 k-points, bands at 48 k-points): 24 s on 4 vCPUs (AMD EPYC).", "r²SCAN single point with band energies, 6 runs (12 atoms, 196 k-points): from 10 s (bands at 98 k-points) to 27 s (bands at 663 k-points) on 16 vCPUs (AMD EPYC), summing to 1.9 min.", "BoltzTraP2, band interpolation and Boltzmann transport, 4 runs (12 atoms, 7 bands): from 3 s (48 irreducible k-points) to 7 s (663 irreducible k-points) on 4 vCPUs (AMD EPYC), summing to 19 s.", "Together these used 33 vCPU-minutes."]}}